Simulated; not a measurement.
{"step": "Si2H6* → SiH3SiH2* + H*", "covered_by": "CH2CHCH2*, 4 in the cell, or 2.5 a nm²", "face": "IrSi(011)", "about": "Part of a network of reactions for the thermal atomic layer deposition of IrSi on itself. The slab was cut from the crystal at rev-vdW-DF2's lattice (a = 5.556, b = 3.295, c = 6.265 Å), and is 7.4 Å thick, with its lowest 50% of atoms held and Si outermost. In rev-vdW-DF2 it had the lowest surface energy, by only 1 to 3%, of 38 endings of 9 low-index faces that aren't polar, each in its smallest cell, at chemical potentials midway between those of the film's equilibria with its two neighbouring solids. In rev-vdW-DF2's tests of this slab with Cl, CO and an adatom, a finer k-mesh than the energies' moved an energy of adsorption by up to 0.03 eV (1.6%), and more held layers by 0.07 eV (4.1%), where the percentages are of those energies' mean size.", "method": "Plane-wave PAW DFT in our DFT code. rev-vdW-DF2 made the structures and vibrations, from starts that learned potentials proposed, and r²SCAN+rVV10, optB88-vdW and RPBE are single points on those structures. optB88-vdW is close kin to rev-vdW-DF2, so their agreement shows little. RPBE has no dispersion, so it binds large fragments too weakly, to the slab and to each other. A star marks what is adsorbed. Energies are electronic, with no zero-point energy unless they say so. PET-MAD ran with D3 dispersion. The slab is Ir48Si48, with its lowest 48 atoms held, in a cell of 1.57 nm² by 27.5 Å, with a dipole correction. Its k-mesh is 2×2 shifted for structures and 2×2 shifted for energies, which are extrapolated from a Gaussian smearing of 0.2 eV. Each energy had a search for lower electronic states. rev-vdW-DF2's also tested for a magnet, and the other methods have spin only where it found one. In a bond or a structure the slab's atoms are marked (s) and the layer's (l), and z is from the slab's highest atom under the layer alone. Atoms count as bonded within 1.22 times the sum of their covalent radii plus 0.1 Å, and hollows of different stacking aren't told apart. Wavenumbers are with the slab held still, so by the reduced mass the stretch of a bond to one of its atoms is too low, by up to about half where that atom is much the lighter. The layer is held still too, so the stretch of a heavy atom's bond to one of its light atoms can be several times too low. The layer's copies are spectators, and whatever the equation names is added to them. Every structure has that same count, which stay whole on the slab but are arranged anew, and its energy is taken against the layer alone, as its own search arranged it, which needn't be the lowest way. What is added can squeeze the spectators into the rest of a small cell, which can cost more than on a wide face at this coverage. Only a metal atom that is added, bare or in a complex, may bond to spectators, and not if one of its ligands is their like. Any other bond to one counts as another species, and so as another step. Whether such a layer would form, or last at a process's temperature, isn't tested here. Each reactant and product is at its lowest found, in a cell of its own with the whole layer. But Si2H6* was sought by landing the free molecule, so a lower form may lie behind a barrier. A path may pass through such a form, and the values still count from the given one.", "the_layer_alone_in_rev-vdW-DF2": {"copies_by_their_bonds": {"C to 1 Ir; C to 1 Si (×2)": 4}}, "search": "The learned potential PET-MAD began 18 scans and 40 guesses with the bonds half made, tried tops in 64 further arrangements of the spectators, and refined the lowest. DFT tried 2 of its lowest paths, and a lower one may exist. Moves between sites, of the spectators too, are taken to be faster than the step.", "known_errors": ["Against 15 barriers of small molecules on Ru, Rh, Ir and NiAl, derived from measurements (three are those of functionals that match molecular beams, one of them RPBE), the mean absolute error was 0.41 eV (46% of the mean size) in rev-vdW-DF2, 0.50 (55%) in r²SCAN+rVV10, 0.35 (39%) in optB88-vdW and 0.16 (18%) in RPBE. On average rev-vdW-DF2 put the 7 from the gas 0.56 eV (77%) too low, the 5 splittings on the surface 0.29 eV (31%) too low and the 3 recombinations 0.28 eV (22%) too high. In rev-vdW-DF2, 29 differences between them of over 0.2 eV (0.87 on average) were 58% off, and 86% had the right sign. So rev-vdW-DF2 missed our pass mark (0.2 eV and 25%, with differences under 50% off and 85% right in sign). RPBE met it. Trends between faces are barely tested. No measured case had a halogen, a precursor or a large ligand, or was on Mo or a silicide.", "That check is of clean faces. Among spectators only two values were checked, water's binding among O on Ru and CO's barrier to burning among O on Rh (with 0.44 of a layer, against the measured 0.5), and the mean absolute error was 0.18 eV (20% of the mean size) in rev-vdW-DF2, 0.33 (37%) in r²SCAN+rVV10, 0.18 (21%) in optB88-vdW and 0.27 (30%) in RPBE. These are too few for a pass.", "A lower arrangement may exist. A fragment that is no step's reactant has seldom had such a start.", "Of 161 random states and tops on covered faces, a search twice as long from another seed found one lower by over 0.1 eV for 29 (18%), by 1.12 eV at most, and only a higher one for 25. It found one for 1 of the 2 that had none.", "In 14 random cases with no spin in the narrower cells, VASP's r²SCAN+rVV10 gave the saddles' heights over their two ends within 0.008 eV of this program's on average (1.0% of their mean size), and 0.04 eV at worst."], "outcome": "The top is a saddle that was converged on DFT's forces, with a negative curvature along its mode. DFT relaxations from its two sides gave the structures before and after it. Those could stop at 0.05 eV/Å, so either may be a shelf and no true minimum. The saddle's mode hardly changes the reacting Si–H distance, so it's mainly another motion, such as a turn, a slide or an approach to the slab.", "top_above_the_reactants_eV": {"covered": {"rev-vdW-DF2": 0.19, "r²SCAN+rVV10": 0.23, "optB88-vdW": 0.17, "RPBE": 0.48, "range": "0.31 eV, 116% of their mean size (0.06 eV without RPBE)"}, "clean": {"r²SCAN+rVV10": 0.14, "optB88-vdW": 0.3, "RPBE": 0.34}}, "top_above_the_free_molecule_eV": {"covered": {"rev-vdW-DF2": -0.16, "r²SCAN+rVV10": -0.14, "optB88-vdW": -0.29, "RPBE": 0.73, "range": "1.02 eV, 309% of their mean size (0.15 eV without RPBE)", "signs": "differ, but only by RPBE's"}, "clean": {"r²SCAN+rVV10": -0.39, "optB88-vdW": -0.16, "RPBE": 0.64}}, "top_above_the_products_eV": {"covered": {"rev-vdW-DF2": 2.18, "r²SCAN+rVV10": 2.55, "optB88-vdW": 1.9, "RPBE": 1.7, "range": "0.85 eV, 41% of their mean size (0.65 eV without RPBE)"}}, "reaction_energy_eV": {"covered": {"rev-vdW-DF2": -1.98, "r²SCAN+rVV10": -2.32, "optB88-vdW": -1.72, "RPBE": -1.22, "range": "1.10 eV, 61% of their mean size (0.60 eV without RPBE)", "signs": "agree"}}, "rise_of_the_top_from_the_clean_face_eV": {"r²SCAN+rVV10": 0.25, "optB88-vdW": -0.13, "RPBE": 0.09, "signs": "differ"}, "rates": {"about": "By transition-state theory, at kT/h over the highest in free energy of the top and the two sides, with no tunnelling, diffusion or count of equivalent paths. Where two fragments meet, a constant is per site, and is to be multiplied by both coverages. The adsorbate's atoms vibrate harmonically on a rigid slab, with imaginary modes and those under 50 cm⁻¹ raised to that, which understates the entropy of what is loosely bound. They leave out the layer's own vibrations and the entropy of its arrangements.", "°C": [200, 300, 400], "forward": {"rev-vdW-DF2_zero_point_change_to_the_top_eV": -0.03, "rev-vdW-DF2_prefactor_over_the_top_at_300_°C_per_s": "3.0e+11", "log10_rate_constant_per_s": {"rev-vdW-DF2": [9.8, 10.1, 10.3], "r²SCAN+rVV10": [9.4, 9.7, 10.0], "optB88-vdW": [10.0, 10.2, 10.4], "RPBE": [6.8, 7.6, 8.1], "range": [3.2, 2.6, 2.3], "range_without_RPBE": [0.6, 0.5, 0.4]}}, "backward": {"rev-vdW-DF2_zero_point_change_to_the_top_eV": -0.02, "rev-vdW-DF2_prefactor_over_the_top_at_300_°C_per_s": "1.6e+13", "log10_rate_constant_per_s": {"rev-vdW-DF2": [-9.8, -5.8, -2.9], "r²SCAN+rVV10": [-13.8, -9.1, -5.8], "optB88-vdW": [-6.9, -3.3, -0.8], "RPBE": [-4.7, -1.6, 0.6], "range": [9.1, 7.5, 6.4], "range_without_RPBE": [6.9, 5.8, 5.0]}}, "from_the_gas": {"about": "Of an ideal gas that is trapped at every collision, and then either leaves or takes this step, on 15 sites a nm². It assumes a free way to where the path begins, which may be a ready hole in the layer, so the real chance may be orders of magnitude lower.", "collisions_per_site_and_s_at_10_Pa": [10000.0, 9300.0, 8600.0], "log10_chance_per_collision_if_the_way_in_is_free": {"rev-vdW-DF2": [-2.4, -2.5, -2.6], "r²SCAN+rVV10": [-2.6, -2.7, -2.8], "optB88-vdW": [-1.0, -1.4, -1.6], "RPBE": [-11.9, -10.4, -9.3], "range": [10.9, 9.0, 7.7], "range_without_RPBE": [1.6, 1.3, 1.2]}}}, "in_rev-vdW-DF2": {"apart": {"Si2H6*": "it lies clear of the slab", "H*": "H to 1 Ir", "SiH3SiH2*": "Si to 2 Ir; H to 1 Ir"}, "along_the_path": {"before": {"eV_against_the_top_on_the_structures_mesh": -0.17, "parting_Si1–H3_Å": 1.5, "bonded": "it lies clear of the slab"}, "top": {"eV_against_the_top_on_the_structures_mesh": 0.0, "parting_Si1–H3_Å": 1.57, "bonded": "no bond to the slab"}, "after": {"eV_against_the_top_on_the_structures_mesh": -0.73, "parting_Si1–H3_Å": 2.3, "bonded": "Si to 1 Ir; H to 2 Ir"}}, "at_the_top": {"bonds_to_the_slab_Å": "none, and the nearest contact is 2.03 Å", "own_bonds_Å": {"Si1–H2": 1.5, "Si1–H3": 1.57, "Si1–H4": 1.49, "Si1–Si5": 2.35, "Si5–H6": 1.5, "Si5–H7": 1.49, "Si5–H8": 1.49}, "bader_charge_e": 0.02, "bader_charges_e": {"Si1": 1.81, "H2": -0.64, "H3": -0.54, "H4": -0.64, "Si5": 1.96, "H6": -0.64, "H7": -0.64, "H8": -0.65}, "work_function_eV": {"the_layer_alone": 4.29, "with_it": 4.27}, "wavenumbers_cm-1": "36 48 77 104 125 195 313 394 406 418 586 622 755 822 848 909 920 923 1530 2134 2139 2152 2162 2171", "to_the_nearest_spectators_Å": ["H4–H(l) 2.22", "Si1–H(l) 2.63", "Si5–H(l) 2.87"], "structure_Å": "Si1 0.00 0.00 2.75; H2 0.91 1.17 2.93; H3 0.03 -0.41 1.23; H4 -1.39 0.45 3.05; Si5 0.53 -1.70 4.28; H6 0.25 -1.18 5.65; H7 -0.33 -2.90 4.04; H8 1.96 -2.10 4.21; H(l) -3.26 -0.34 2.18; H(l) 2.56 -0.24 2.17; H(l) 1.57 -3.30 2.13"}}, "notes": ["Si2H6* is bound differently on the clean face (H to 1 Ir), so the two faces' values are of unlike states.", "In RPBE the reactant lies above the free molecule at this structure, so barriers and rates from that state mean little there."], "doubts": ["Some of these results are doubtful; see the notes after them."], "notes_on_the_results": {"doubts": ["On PET-MAD 16 of 56 starts of Si2H6* broke up, so it may split where it reaches the slab, as most of those starts put it in a ready hole in the layer. Its state is only the lowest that stayed whole.", "In rev-vdW-DF2 3 of 5 starts of Si2H6* on the clean face didn't stay as they were. The lowest of those became SiH2SiH2* + 2 H*, 1.15 eV below the given state, which may be short-lived.", "On PET-MAD 13 of 40 starts of Si2H6* on the clean face broke up, so it may split as it lands. Its state is only the lowest that stayed whole.", "On a rigid slab the saddle has no imaginary mode, so its lowest one is left out of the rates."]}, "run_times": ["a search for a fragment's layers with the learned potential PET-MAD (208 atoms): 10,047 s on 16 vCPUs (AMD EPYC).", "anneals by molecular dynamics, and relaxations with a learned potential, and not DFT (128 atoms): 137 s on one shared H100.", "relaxations with a learned potential, and not DFT (128 atoms): 2 s on one shared H100.", "rev-vdW-DF2 relaxation of a slab in our DFT code, 5 runs (128 atoms): 119 to 173 s each on 16 vCPUs (AMD EPYC).", "rev-vdW-DF2 single point on a slab in our DFT code, with a search for lower electronic states, 4 runs (128 to 136 atoms): 56 to 772 s each on 16 vCPUs (AMD EPYC, Intel Xeon).", "a search for a fragment's poses with the learned potential PET-MAD (104 atoms): 330 s on 16 vCPUs (Intel Xeon).", "a search for a step's saddles with the learned potential PET-MAD, 2 runs (104 to 136 atoms): 2,143 to 2,732 s each on 16 vCPUs (AMD EPYC).", "a search for a fragment's poses among spectators with the learned potential PET-MAD (136 atoms): 470 s on 16 vCPUs (AMD EPYC).", "rev-vdW-DF2 search for a saddle and its ends in our DFT code, with the learned potential PET-MAD choosing the steps (136 atoms): 2,444 s on 16 vCPUs (Intel Xeon).", "r²SCAN+rVV10 single point on a slab in our DFT code, with a search for lower electronic states, 2 runs (128 to 136 atoms): 270 to 843 s each on 16 vCPUs (Intel Xeon).", "optB88-vdW single point on a slab in our DFT code, with a search for lower electronic states, 2 runs (128 to 136 atoms): 45 to 234 s each on 16 vCPUs (AMD EPYC, Intel Xeon).", "RPBE single point on a slab in our DFT code, with a search for lower electronic states, 2 runs (128 to 136 atoms): 44 to 48 s each on 16 vCPUs (AMD EPYC, Intel Xeon).", "rev-vdW-DF2 force constants of an adsorbate by finite differences in our DFT code, 2 runs (136 atoms): 440 to 1,582 s each on 16 vCPUs (AMD EPYC, Intel Xeon)."]}